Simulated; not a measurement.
{"formula": "AuTi3S6", "space_group": "R-3", "property": "Mössbauer parameters", "of": {"nucleus": "197Au"}, "method": {"name": "r²SCAN", "program": "dft", "known_error": "Those of linear gold(I) were 11 to 38% too small, and those of square-planar gold(III) up to 1.9 mm/s off, most of all where the measured one is near zero."}, "notes": ["Spin–orbit coupling is left out, which can move the gradients at and beside Au. In our tests it moved some heavy elements' by next to nothing, and Bi's in Bi₂Se₃ by over half.", "The line was fitted to shifts from −1.47 to +2.45 mm/s, so one outside that range may be further off."], "values": {"sites": {"Au": {"isomer_shift_mm_per_s": null, "quadrupole_splitting_mm_per_s": -0.29, "Vzz_1e21_V_per_m2": -2.76, "asymmetry": 0, "Vzz_axis": "along c"}}}, "structure": {"cell": {"a": 5.959, "c": 18.662}, "sites": [["Au", "3a", 0, 0, 0], ["Ti", "3b", 0, 0, 0.5], ["Ti", "6c", 0, 0, 0.1679], ["S", "18f", -0.0003, 0.3381, 0.9095]], "relaxed_in": "r²SCAN", "starting_structure": "a calculated one from the Alexandria database"}, "ground_state": {"method": "r²SCAN", "program": "dft", "energy_above_hull_meV_per_atom": 83, "magnetic_order": "none"}, "notes_on_the_results": {"notes": ["The parameters are for atoms at rest. Velocities are for the γ ray of 77.3 keV. The splitting has the sign of eQVzz, for the ground level's tabulated quadrupole moment Q of +547 mb (Stone, IAEA, INDC(NDS)-0833, 2021).", "At Au the isomer shift comes out as −3.50 mm/s.", "By Löwdin's projections in the DFT code, Au's d orbitals hold 9.65 electrons, and dxy + dx²−y² − (dxz + dyz)/2 − dz² is +0.06, with z along the axis of Vzz. These counts move charge from anions to cations, so they compare only between sites with like neighbours, and to about 0.03 electron. A positive imbalance makes Vzz more positive, but uneven p orbitals, which aren't counted, often outweigh it.", "The isomer shift is against a source in Pt, from the density at the nucleus by a straight line that is fitted to the measured shifts of 12 sites. It misses those by nearly a fifth of their range, so the shift isn't given as a value."]}, "run_times": {"this_property": ["r²SCAN single point with electric field gradients (10 atoms, 2,560 k-points): 2.0 min on 4 vCPUs (Intel Xeon).", "r²SCAN single point with electric field gradients on a coarser k-mesh as a check (10 atoms, 11×11×11 k-mesh): 70 s on 4 vCPUs (Intel Xeon).", "r²SCAN single point (10 atoms, 648 k-points): 11 s on 16 vCPUs (AMD EPYC).", "Together these used 16 vCPU-minutes."]}}